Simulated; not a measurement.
{"material": "amorphous Y₀.₆Ho₀.₄O₁.₅ on 4H-SiC", "family": "amorphous insulators on GaN and silicon carbide", "design": {"channel": "4H-SiC", "host": "Y", "guest": "Ho", "share": 0.4, "nitrogen": 0}, "what": "one cell of amorphous Y₀.₆Ho₀.₄O₁.₅", "formula": "Ho16Y24O60", "method": "Quenched from the melt with the learned potential PET-MAD, which also gave the vibrations, and relaxed with its cell in r²SCAN (our DFT code). The gap with vibrations is from one snapshot, so its difference from the gap at rest is noisy. A gap is at Γ. It passes over one filled level for every 20 anions, and up to as many empty ones that are spread over fewer than ten atoms. The optical permittivity is from r²SCAN in VASP.", "check_against_measurements": {"summary": "Barriers for holes were compared with 18 photoemission values from three groups, mostly of simple oxides on GaN. A change of insulator within one group's values was 0.63 eV off, against 1.03 eV for predicting no change, but among the metal oxides alone it was hardly better than predicting no change. Barriers for electrons failed the same check (1.6 eV off, no better than no change), and oxynitrides, the interface's own dipole and the other properties are unchecked.", "properties": {"barrier for holes": {"bar": "missed, with an error in a change of 0.63 eV, where 0.5 was allowed and predicting no change gives 1.03", "least_change_taken_as_resolved": "0.65 eV"}}, "failed": {"barrier for electrons": "an error in a change of 1.63 eV, against a bar of 0.50 and 1.60 for predicting no change"}}, "known_limit": "Against 12 measured cases on GaN and SiC, ten of this method's conduction edges were within about 0.8 eV, as often high as low. MgO's was about 3 eV too low, and that of an oxide of Al and Ti 1.5 eV too high. So a change in the barrier for electrons between insulators was no better than predicting none. Where our DFT code holds a lanthanide's 4f shell in the core, it uses pslibrary's PAW files with an added f projector. That projector was set by agreement with VASP, so a repeat in VASP isn't wholly independent.", "caveats": ["The learned potential treated Ho as Y. DFT has Ho with its 4f shell in the core, so the edges leave out any 4f levels.", "By our own rule, a cell is partly crystallised if its cations' strongest Bragg peak is over half a perfect crystal's. Glassy ones have 0.15 to 0.4 of it, and some lie between.", "The hybrid's gaps of these glasses can miss those of real films by about 2 eV either way. Silica's is 9.9 eV against a measured 8.9 (Afanas'ev and Stesmans, 2000), and MgO's barriers on GaN are 2.3 eV for holes and 0.1 for electrons, against a measured 1.2 and 2.8 (Supardan and colleagues, 2019)."], "quench_ps": 13.8, "partly_crystallised": false, "density_g_cm3": 6.307, "optical_permittivity_zz": 3.74, "gap_ev": {"r2scan": 4.17, "hse06": 5.14, "dielectric_dependent_pbe0": 6.027, "dielectric_dependent_pbe0_with_vibrations": 5.805}, "cations": {"Ho": {"anions_around": 6.188, "median_bond_angstrom": 2.27}, "Y": {"anions_around": 6.125, "median_bond_angstrom": 2.276}}, "largest_force_left_ev_angstrom": 0.047, "structure_from_learned_potential": {"lattice_angstrom": [[11.585, 0.0, 0.0], [0.0, 11.585, 0.0], [0.0, 0.0, 11.585]], "sites_fractional": [["O", 0.201, 0.6909, 0.5139], ["Y", 0.2816, 0.7932, 0.6942], ["O", 0.6839, 0.1043, 0.7503], ["O", 0.802, 0.989, 0.0063], ["Y", 0.9446, 0.8713, 0.957], ["Y", 0.9794, 0.6392, 0.172], ["O", 0.8379, 0.7635, 0.0963], ["Y", 0.6498, 0.6048, 0.3157], ["O", 0.0438, 0.0069, 0.0482], ["O", 0.067, 0.4945, 0.242], ["Ho", 0.8906, 0.8107, 0.6724], ["O", 0.5298, 0.9786, 0.1713], ["Y", 0.764, 0.5498, 0.6209], ["O", 0.698, 0.8072, 0.6459], ["O", 0.2316, 0.0037, 0.8387], ["Ho", 0.3496, 0.5744, 0.4983], ["Ho", 0.3574, 0.0311, 0.5214], ["Y", 0.083, 0.5692, 0.617], ["O", 0.3672, 0.4057, 0.4365], ["Ho", 0.5337, 0.6862, 0.8108], ["O", 0.4313, 0.6649, 0.643], ["O", 0.2989, 0.2572, 0.8909], ["Y", 0.651, 0.2516, 0.6355], ["Ho", 0.1593, 0.1472, 0.964], ["O", 0.7492, 0.4497, 0.0167], ["O", 0.2628, 0.9247, 0.3341], ["O", 0.3583, 0.7494, 0.8691], ["O", 0.1312, 0.2865, 0.3357], ["O", 0.2234, 0.5142, 0.9607], ["Y", 0.1197, 0.8471, 0.4394], ["Y", 0.9269, 0.3645, 0.9496], ["O", 0.571, 0.2794, 0.0208], ["Ho", 0.6206, 0.3952, 0.8853], ["O", 0.4725, 0.0455, 0.9211], ["O", 0.0854, 0.7559, 0.035], ["O", 0.7947, 0.9923, 0.2664], ["O", 0.3486, 0.5018, 0.1784], ["O", 0.6039, 0.4472, 0.2416], ["O", 0.5004, 0.131, 0.6033], ["Y", 0.4304, 0.8464, 0.2745], ["Y", 0.2266, 0.3029, 0.5092], ["Ho", 0.4054, 0.1489, 0.7754], ["Ho", 0.5452, 0.7646, 0.5281], ["O", 0.4475, 0.898, 0.6568], ["O", 0.9307, 0.8958, 0.4885], ["O", 0.9545, 0.542, 0.012], ["Y", 0.1013, 0.0607, 0.6997], ["O", 0.6387, 0.6011, 0.5001], ["Y", 0.9053, 0.0874, 0.4303], ["Y", 0.6224, 0.987, 0.6296], ["O", 0.8387, 0.6191, 0.3046], ["O", 0.8594, 0.2395, 0.2892], ["O", 0.0008, 0.1615, 0.5708], ["O", 0.7873, 0.3088, 0.7982], ["O", 0.6849, 0.5677, 0.7947], ["O", 0.4681, 0.5285, 0.8997], ["O", 0.6536, 0.7926, 0.2776], ["Y", 0.9461, 0.3166, 0.6708], ["Ho", 0.6789, 0.8766, 0.0966], ["O", 0.5146, 0.9386, 0.4339], ["O", 0.566, 0.2081, 0.2462], ["O", 0.3189, 0.2581, 0.1627], ["Ho", 0.4395, 0.3601, 0.2747], ["O", 0.9148, 0.6485, 0.5799], ["O", 0.0436, 0.0405, 0.2943], ["Y", 0.9137, 0.1029, 0.1514], ["O", 0.4518, 0.6893, 0.3794], ["Ho", 0.2143, 0.1315, 0.2695], ["Y", 0.9749, 0.3821, 0.3558], ["O", 0.2547, 0.4672, 0.644], ["Y", 0.3305, 0.4236, 0.8127], ["O", 0.7215, 0.0962, 0.4994], ["O", 0.2584, 0.1653, 0.6429], ["O", 0.939, 0.965, 0.7812], ["Y", 0.363, 0.6186, 0.0372], ["O", 0.0469, 0.4043, 0.5282], ["O", 0.7892, 0.3709, 0.5678], ["Ho", 0.3515, 0.9156, 0.9601], ["O", 0.0337, 0.7892, 0.2789], ["Y", 0.846, 0.8136, 0.3286], ["O", 0.5034, 0.3228, 0.7492], ["O", 0.2724, 0.037, 0.0941], ["O", 0.065, 0.2762, 0.0639], ["O", 0.1962, 0.934, 0.5887], ["O", 0.8299, 0.2217, 0.0313], ["Y", 0.46, 0.1458, 0.0845], ["Ho", 0.1518, 0.8872, 0.1589], ["Y", 0.8265, 0.1173, 0.8647], ["Ho", 0.0745, 0.6208, 0.8919], ["O", 0.012, 0.199, 0.8265], ["Ho", 0.7772, 0.6297, 0.9606], ["O", 0.331, 0.7934, 0.1191], ["O", 0.0061, 0.4694, 0.7765], ["O", 0.329, 0.1686, 0.4043], ["O", 0.6131, 0.7449, 0.9752], ["Y", 0.1905, 0.4023, 0.136], ["Ho", 0.6261, 0.0577, 0.3331], ["O", 0.1132, 0.7191, 0.7374], ["Y", 0.7034, 0.3158, 0.1515], ["O", 0.8944, 0.7238, 0.8462]]}, "structure_after_r2scan": {"lattice_angstrom": [[11.311, 0.326, 0.007], [0.326, 11.588, 0.409], [0.007, 0.409, 11.538]], "sites_fractional": [["O", 0.2131, 0.6973, 0.5119], ["Y", 0.2818, 0.7892, 0.6911], ["O", 0.6939, 0.1071, 0.7403], ["O", 0.804, 0.9834, 0.0105], ["Y", 0.9485, 0.8626, 0.9607], ["Y", 0.9902, 0.6302, 0.1791], ["O", 0.8439, 0.7463, 0.0931], ["Y", 0.6516, 0.5912, 0.3321], ["O", 0.0453, 0.9977, 0.0411], ["O", 0.0712, 0.4664, 0.246], ["Ho", 0.9068, 0.8164, 0.6737], ["O", 0.5377, 0.9802, 0.1707], ["Y", 0.7816, 0.5548, 0.6351], ["O", 0.711, 0.8087, 0.6347], ["O", 0.243, 0.0172, 0.8412], ["Ho", 0.3633, 0.5728, 0.5059], ["Ho", 0.3622, 0.0381, 0.5215], ["Y", 0.0841, 0.5769, 0.5984], ["O", 0.3588, 0.4125, 0.431], ["Ho", 0.5341, 0.6989, 0.8153], ["O", 0.434, 0.6615, 0.6519], ["O", 0.2948, 0.2642, 0.8918], ["Y", 0.6521, 0.2581, 0.6251], ["Ho", 0.1598, 0.145, 0.9638], ["O", 0.7487, 0.4478, 0.015], ["O", 0.2731, 0.9357, 0.333], ["O", 0.353, 0.7622, 0.8706], ["O", 0.083, 0.237, 0.376], ["O", 0.2214, 0.5183, 0.9407], ["Y", 0.1263, 0.8621, 0.4342], ["Y", 0.9189, 0.3569, 0.9515], ["O", 0.5566, 0.2969, 0.0197], ["Ho", 0.6215, 0.4027, 0.8795], ["O", 0.4803, 0.056, 0.9189], ["O", 0.0994, 0.7412, 0.0375], ["O", 0.7998, 0.9745, 0.2698], ["O", 0.3287, 0.4979, 0.1659], ["O", 0.5944, 0.4446, 0.2536], ["O", 0.4966, 0.1356, 0.6045], ["Y", 0.4388, 0.8503, 0.2749], ["Y", 0.2184, 0.3056, 0.4998], ["Ho", 0.4004, 0.159, 0.7726], ["Ho", 0.5514, 0.7655, 0.5338], ["O", 0.4575, 0.8895, 0.661], ["O", 0.9418, 0.9065, 0.4956], ["O", 0.9684, 0.5254, 0.0184], ["Y", 0.1025, 0.0586, 0.7031], ["O", 0.6432, 0.5961, 0.5169], ["Y", 0.9157, 0.0983, 0.4279], ["Y", 0.6298, 0.9902, 0.6283], ["O", 0.8497, 0.5852, 0.3148], ["O", 0.8434, 0.2338, 0.2812], ["O", 0.9751, 0.1577, 0.5897], ["O", 0.7829, 0.3173, 0.7905], ["O", 0.6889, 0.5779, 0.8008], ["O", 0.4685, 0.5397, 0.8999], ["O", 0.6663, 0.7798, 0.2914], ["Y", 0.9476, 0.3197, 0.6694], ["Ho", 0.6894, 0.8698, 0.1091], ["O", 0.521, 0.942, 0.4362], ["O", 0.5574, 0.2061, 0.2405], ["O", 0.3048, 0.2598, 0.1608], ["Ho", 0.425, 0.3583, 0.2712], ["O", 0.9104, 0.6716, 0.5511], ["O", 0.0498, 0.0197, 0.2869], ["Y", 0.9095, 0.0901, 0.1497], ["O", 0.4608, 0.6902, 0.386], ["Ho", 0.2039, 0.1334, 0.2698], ["Y", 0.9477, 0.3852, 0.3615], ["O", 0.2534, 0.4735, 0.6439], ["Y", 0.3385, 0.4329, 0.8108], ["O", 0.7206, 0.1017, 0.4915], ["O", 0.2521, 0.1687, 0.6377], ["O", 0.9452, 0.9619, 0.7856], ["Y", 0.3452, 0.6281, 0.0309], ["O", 0.0445, 0.4142, 0.5234], ["O", 0.7942, 0.38, 0.5552], ["Ho", 0.3673, 0.9218, 0.9624], ["O", 0.0372, 0.775, 0.2891], ["Y", 0.855, 0.7883, 0.3696], ["O", 0.5052, 0.3295, 0.7452], ["O", 0.275, 0.0354, 0.0925], ["O", 0.0578, 0.2603, 0.0725], ["O", 0.2017, 0.9412, 0.5855], ["O", 0.8175, 0.2159, 0.0261], ["Y", 0.4559, 0.1538, 0.0795], ["Ho", 0.1565, 0.8834, 0.1592], ["Y", 0.828, 0.1164, 0.8633], ["Ho", 0.0611, 0.6156, 0.8788], ["O", 0.0118, 0.2015, 0.8316], ["Ho", 0.7745, 0.6293, 0.9677], ["O", 0.3389, 0.7959, 0.1231], ["O", 0.9831, 0.4886, 0.7586], ["O", 0.3271, 0.1783, 0.3955], ["O", 0.6131, 0.7547, 0.9795], ["Y", 0.1784, 0.4041, 0.1054], ["Ho", 0.6339, 0.055, 0.3304], ["O", 0.0978, 0.7266, 0.7211], ["Y", 0.6938, 0.3167, 0.1544], ["O", 0.8905, 0.7244, 0.8496]]}, "run_times": ["r²SCAN and HSE06 on the channel's crystal in our DFT code (8 atoms): 8 s on 16 vCPUs (Intel Xeon).", "melt, quench and vibrations of the glass with PET-MAD, 6 runs (100 atoms): 1,568 to 2,231 s each on 4 vCPUs (AMD EPYC).", "r²SCAN relaxation of the glass in our DFT code, 6 runs (100 atoms): 233 to 641 s each on 16 vCPUs (Intel Xeon).", "levels of the glass in our DFT code, once with HSE06 and twice with dielectric-dependent PBE0, 6 runs (100 atoms): 333 to 576 s each on 16 vCPUs (Intel Xeon).", "melt and quench of the insulator on the channel with PET-MAD, 10 runs (275 atoms): 631 to 1,515 s each on 16 vCPUs (AMD EPYC, Intel Xeon).", "r²SCAN relaxation of the stack in our DFT code, 10 runs (371 atoms): 283 to 717 s each on 16 vCPUs (Intel Xeon)."]}